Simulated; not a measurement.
{"formula": "NpSi3", "space_group": "Pm-3m", "property": "plasma frequency and Fermi velocity", "method": {"name": "r²SCAN", "program": "The DFT code and BoltzTraP2 26.3.1", "known_error": "In our tests on 28 metals, its plasma frequencies missed the measured ones by 13% in the median and were mostly too high, most of all in the magnets Fe and FeSn, at 1.7 and 2.6 times the measured."}, "notes": ["BoltzTraP2 interpolated the bands from 990 irreducible k-points. The sums over the Fermi surface are at 300 K, without spin–orbit coupling, averaged over magnetic domains. The plasma frequency is Drude's, unscreened. All electrons are taken to have one mean free path λ, which isn't calculated. Correlations that make electrons heavier are left out.", "In reality an actinide's 5f bands are much changed by spin–orbit coupling and by correlation, which are left out, so these figures are only a rough guide wherever those bands reach the Fermi level.", "These are the figures of the magnetic order that is given, and can change much with that order.", "The remaining notes are on the crystal's structure and ground state.", "A partly filled 5f shell has several states in r²SCAN, and a calculation can end in one that is up to 0.1 eV per atom above the lowest, with another gap and another ranking of the magnetic orders. In our tests, r²SCAN's volumes for metals with moments on uranium, plutonium or americium ran from 6% too small to 15% too large.", "The ground state's moments on neptunium are the spins alone, without the orbital moments that spin–orbit coupling brings. The real moments on neptunium, and their order, may be quite different, and in many such metals they vanish.", "DFT can miss strong correlation in the 5f bands of neptunium, so the real states at the Fermi level may be quite different.", "r²SCAN can give a metal moments that are too large, or that the real one lacks, and can choose the wrong order."], "caution": "The crystal's structure or ground state is in some doubt; see the notes after the results.", "values": {"plasma_frequency_eV": 3.17, "rms_fermi_velocity_1e5_m_per_s": 3.64, "resistivity_times_mean_free_path_1e-16_ohm_m2": 19.1}, "structure": {"cell": {"a": 4.015}, "sites": [["Np", "1a", 0, 0, 0], ["Si", "3c", 0, 0.5, 0.5]], "relaxed_in": "r²SCAN", "starting_structure": "a calculated one from the Materials Project"}, "ground_state": {"method": "r²SCAN", "program": "dft", "energy_above_hull_meV_per_atom": 113, "magnetic_order": "antiferromagnetic", "kind_of_order_is_decided_in_this_method": false}, "notes_on_the_results": {"notes": ["On their own k-mesh, these sums have 0.47 states per eV and atom at the Fermi level.", "The remaining notes are on the crystal's structure and ground state.", "In its magnetic order, a distortion strains the crystal by up to 2.0%, which is averaged out in the structure that is given.", "Its orders lie further apart than couplings of spins could put them, mostly by their fillings of the 5f orbitals, so the order is in doubt."]}, "run_times": {"this_property": ["r²SCAN single point with band energies, 7 runs (8 atoms, 686 k-points, spin-polarised): from 25 s (bands at 70 k-points) to 51 s (bands at 990 k-points) on 16 vCPUs (AMD EPYC), summing to 4.0 min.", "BoltzTraP2, band interpolation and Boltzmann transport, 4 runs (8 atoms, 10 bands): from 7 s (70 irreducible k-points) to 15 s (990 irreducible k-points) on 4 vCPUs (AMD EPYC), summing to 39 s.", "Together these used 67 vCPU-minutes."]}}